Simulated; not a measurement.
{"fragment": "Ru(Me-amd)2(CO)2", "formula": "RuC10H18N4O2", "abbreviations": {"Me-amd": "N,N'-dimethylacetamidinate, C4H9N2"}, "face": "RuAl(100)", "about": "Part of a network of reactions for the thermal atomic layer deposition of RuAl on itself. The slab was cut from the crystal at rev-vdW-DF2's lattice (a = 2.993 Å), and is 8.8 Å thick, with its lowest 57% of atoms held and Al outermost. In rev-vdW-DF2 it had the lowest surface energy of 8 endings of 5 low-index faces that aren't polar, each in its smallest cell, at chemical potentials midway between those of the film's equilibria with its two neighbouring solids. In rev-vdW-DF2's tests of this slab with Cl, CO and an adatom, a finer k-mesh than the energies' moved an energy of adsorption by up to 0.02 eV (0.9%), a wider cell (where the site was the same) by 0.02 eV (0.9%), and more held layers by 0.02 eV (1.2%), where the percentages are of those energies' mean size.", "method": "Plane-wave PAW DFT. rev-vdW-DF2 made the structures and vibrations, from starts that learned potentials proposed, and r²SCAN+rVV10, optB88-vdW and RPBE are single points on those structures. optB88-vdW is close kin to rev-vdW-DF2, so their agreement shows little, and RPBE has no dispersion, so it binds large fragments too weakly. A star marks what is adsorbed. Each fragment is alone in its cell on a clean face, where a film that grows is crowded and rough. Energies are electronic, with no zero-point energy unless they say so. The slab is Al72Ru54, with its lowest 72 atoms held, in a cell of 1.61 nm² by 30 Å, with a dipole correction. Its k-mesh is 2×2 shifted for structures and 3×3 for energies, which are extrapolated from a Gaussian smearing of 0.2 eV. Each energy had a search for lower electronic states. rev-vdW-DF2's also tested for a magnet, and the other methods have spin only where it found one. Free molecules and solids were relaxed in rev-vdW-DF2 too, in cells and meshes of their own, and each method has one cutoff for them and the slab. Atoms count as bonded within 1.22 times the sum of their covalent radii plus 0.1 Å, and hollows of different stacking aren't told apart. Wavenumbers are with the slab held still, so by the reduced mass the stretch of a bond to one of its atoms is too low, by up to about half where that atom is much the lighter.", "search": "The learned potential PET-MAD relaxed 112 starts, which were made by bringing the free molecule down onto the face, so a form that lies behind a barrier isn't among them. It then tried 96 changes to the lowest. Another learned potential relaxed 144 more starts. DFT relaxed 4 of the proposed structures. Its metal stayed off the slab. ", "known_errors": ["Against 9 binding energies of H, O and small molecules on Ru, Rh and Ir, derived from measurements, the mean absolute error was 0.33 eV (29% of the mean size) in rev-vdW-DF2, 0.49 (43%) in r²SCAN+rVV10, 0.33 (29%) in optB88-vdW and 0.29 (25%) in RPBE. In rev-vdW-DF2, all of them were too strong. RPBE's error is mostly that of NH₃ and two alkanes, which it binds too weakly or not at all. In rev-vdW-DF2, 7 differences between them of over 0.2 eV (0.61 on average) were 25% off, and 100% had the right sign. So rev-vdW-DF2 missed our pass mark (0.2 eV and 25%, with differences under 50% off and 85% right in sign). Trends between faces are barely tested. No measured case had a halogen, a precursor or a large ligand, or was on Mo or a compound.", "In all 26 whole reactions that were checked against tabulated enthalpies (of metal halides, carbonyls and RuO₄), all four methods put the way from the gaseous precursor to the film too far uphill, by a mean 1.6 to 1.9 eV a molecule (47% to 57% of the mean size). Their spread doesn't show this error, and how it's shared among the steps is unknown.", "A random 75 early fragments were searched again, about three times as hard and from another seed. In rev-vdW-DF2 that found a state over 0.1 eV lower (3% of a mean formation energy) in 6 of them, by at most 0.8 eV. The larger ones among them had had about 50 to 65 starts on PET-MAD, where later ones have 112."], "adsorption_energy_eV": {"reaction": "Ru(Me-amd)2(CO)2(g) → Ru(Me-amd)2(CO)2*", "rev-vdW-DF2": -2.19, "r²SCAN+rVV10": -2.23, "optB88-vdW": -2.43, "RPBE": -0.07, "range": "2.36 eV, 136% of their mean size (0.24 eV without RPBE)", "signs": "agree"}, "formation_energy_eV": {"reaction": "Ru(solid) + 10 CH4(g) + 4 NH3(g) + 2 H2O(g) → Ru(Me-amd)2(CO)2* + 19 H2(g)", "rev-vdW-DF2": 10.96, "r²SCAN+rVV10": 12.69, "optB88-vdW": 10.25, "RPBE": 15.18, "range": "4.93 eV, 40% of their mean size (2.44 eV without RPBE)", "signs": "agree"}, "desorption": {"about": "Whole, by detailed balance with an ideal gas, assuming that every collision sticks with no barrier, on 15 sites a nm². It may react sooner. The adsorbate's atoms vibrate harmonically on a rigid slab, with imaginary modes and those under 50 cm⁻¹ raised to that, which understates the entropy of what is loosely bound.", "°C": [200, 300, 400], "rev-vdW-DF2_zero_point_change_on_adsorbing_eV": -0.02, "free_energy_of_adsorption_at_10_Pa_eV": {"rev-vdW-DF2": [-0.45, -0.08, 0.28], "r²SCAN+rVV10": [-0.5, -0.13, 0.24], "optB88-vdW": [-0.69, -0.32, 0.04]}, "log10_rate_constant_per_s": {"rev-vdW-DF2": [-1.2, 2.9, 5.7], "r²SCAN+rVV10": [-1.6, 2.5, 5.3], "optB88-vdW": [-3.7, 0.8, 3.9], "range": [2.5, 2.1, 1.8]}, "unbound_at_this_structure_or_too_weakly_bound_for_a_rate_in": ["RPBE"]}, "in_rev-vdW-DF2": {"bonded": "Ru to 1 Al; N to 1 Al; O to 1 Al (×2); C to 1 Al", "bonds_to_the_slab_Å": {"Ru1–Al(s)": [3.08], "N21–Al(s)": [1.99], "O33–Al(s)": [2.05], "C34–Al(s)": [2.04], "O35–Al(s)": [2.02]}, "own_bonds_Å": {"Ru1–N6": 2.11, "C2–N6": 1.44, "N6–C7": 1.33, "C7–C8": 1.5, "Ru1–N12": 2.13, "C7–N12": 1.34, "N12–C13": 1.44, "C17–N21": 1.46, "N21–C22": 1.35, "C22–C23": 1.51, "Ru1–N27": 2.1, "C22–N27": 1.33, "N27–C28": 1.46, "Ru1–C32": 1.8, "C32–O33": 1.22, "Ru1–C34": 1.99, "C34–O35": 1.28}, "bader_charge_e": -2.2, "bader_charges_e": {"Ru1": 0.97, "C2": 0.37, "N6": -1.12, "C7": 1.03, "C8": 0.01, "N12": -1.14, "C13": 0.38, "C17": 0.32, "N21": -1.31, "C22": 1.01, "C23": -0.0, "N27": -1.13, "C28": 0.31, "C32": 0.51, "O33": -1.31, "C34": 0.1, "O35": -1.28}, "work_function_eV": {"clean": 3.39, "with_it": 2.82}, "largest_move_of_a_slab_atom_Å": 0.23, "wavenumbers_cm-1": "36 37 49 58 65 81 87 90 98 106 107 115 127 134 142 162 169 181 183 193 207 223 238 249 251 264 280 299 305 314 336 375 389 393 420 445 505 534 541 550 553 565 573 633 735 786 805 930 963 986 1005 1022 1057 1068 1072 1074 1089 1093 1116 1119 1135 1139 1200 1269 1338 1343 1346 1376 1380 1392 1395 1407 1414 1420 1425 1428 1430 1434 1436 1441 1444 1446 1453 1489 1515 1541 1616 2753 2862 2883 2887 2922 2934 2935 2938 2941 2945 2973 2976 2987 2991 3007 3009 3051 3057", "poses_and_their_eV_above_it_on_the_structures_mesh": [["Ru to 1 Al; N to 1 Al; O to 1 Al (×2); C to 1 Al", 0.0], ["N to 1 Al; O to 1 Al (×2); C to 1 Al", 0.21], ["Ru to 1 Al; N to 1 Al; C to 1 Al (×2); O to 1 Al (×2)", 0.42]], "structure_Å": "Ru1 0.00 0.00 3.03; C2 3.09 -0.85 3.68; H3 3.71 -1.16 4.54; H4 3.50 0.10 3.30; H5 3.22 -1.61 2.88; N6 1.71 -0.67 4.05; C7 1.02 -1.46 4.87; C8 1.58 -2.58 5.69; H9 2.66 -2.48 5.83; H10 1.39 -3.54 5.18; H11 1.10 -2.63 6.68; N12 -0.28 -1.16 4.79; C13 -1.31 -1.99 5.35; H14 -1.08 -2.28 6.39; H15 -1.47 -2.92 4.76; H16 -2.26 -1.44 5.37; C17 -3.68 -2.48 2.72; H18 -4.71 -2.57 2.29; H19 -3.79 -2.44 3.81; H20 -3.13 -3.40 2.47; N21 -2.94 -1.33 2.19; C22 -3.02 -0.18 2.89; C23 -4.29 0.20 3.63; H24 -4.10 0.45 4.68; H25 -5.04 -0.59 3.57; H26 -4.72 1.10 3.16; N27 -1.99 0.66 2.88; C28 -2.19 2.01 3.39; H29 -2.24 2.04 4.49; H30 -3.11 2.48 2.99; H31 -1.34 2.64 3.08; C32 0.82 1.39 2.23; O33 1.44 2.44 2.09; C34 0.43 -1.46 1.74; O35 -0.17 -2.57 2.00; Al(s) -0.49 0.79 0.09; Al(s) -2.63 -1.28 0.23; Al(s) 1.60 2.92 0.10; Al(s) 1.57 -1.25 0.06; Al(s) -0.48 -3.34 0.16"}, "run_times": ["a search for a fragment's poses with the learned potential PET-MAD (161 atoms): 1,604 s on 16 vCPUs (AMD EPYC).", "relaxations with a learned potential, and not DFT (161 atoms): 65 s on one shared H100.", "rev-vdW-DF2 relaxation of a slab, 5 runs (126 to 161 atoms): 84 to 861 s each on 16 vCPUs (AMD EPYC).", "rev-vdW-DF2 single point on a slab, with a search for lower electronic states, 3 runs (126 to 161 atoms): 59 to 556 s each on 16 vCPUs (AMD EPYC, Intel Xeon).", "r²SCAN+rVV10 single point on a slab, with a search for lower electronic states, 2 runs (126 to 161 atoms): 273 to 416 s each on 16 vCPUs (AMD EPYC, Intel Xeon).", "optB88-vdW single point on a slab, with a search for lower electronic states, 2 runs (126 to 161 atoms): 100 to 310 s each on 16 vCPUs (AMD EPYC, Intel Xeon).", "RPBE single point on a slab, with a search for lower electronic states, 2 runs (126 to 161 atoms): 68 to 125 s each on 16 vCPUs (AMD EPYC, Intel Xeon).", "rev-vdW-DF2 force constants of an adsorbate by finite differences in the DFT code, 6 runs (161 atoms): 1,493 to 3,502 s each on 16 vCPUs (Intel Xeon)."]}